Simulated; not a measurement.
{"formula": "TlBiZnCl6", "space_group": "P-31c", "property": "relaxed structure and formation energy", "method": {"name": "r²SCAN+rVV10", "program": "dft"}, "notes": ["A learned potential took the relaxation's first steps, and DFT finished it. No distortion of lower symmetry was looked for, except any that an order of spins or orbitals brings, so the crystal may be unstable against one.", "The values with spin–orbit coupling rest on a further run, with no atom moved. All the others leave it out. In our tests on four compounds of Pb, formation energies lay 0.12 eV per atom below measured enthalpies on average without the coupling, and 0.03 below with it.", "The hull is built from a list of measured and predicted phases of these elements, in the same method. Most of those were relaxed by a learned potential and then loosely by DFT, which in a few left the potential's cell as it was.", "Without spin–orbit coupling, which lowers free atoms of Tl, Pb, Bi and Po, the cohesive energy is too high.", "Our list of phases has no other structure of this formula, so none was compared.", "Without spin–orbit coupling, the gap in r²SCAN+rVV10 of a compound of Pb, Bi or Po can be far wider than the real one, as it is in PbTe and Bi₂Te₃.", "With spin–orbit coupling a gap in r²SCAN+rVV10 is usually too narrow, so it needn't be nearer the real one than the gap without."], "structure": {"cell": {"a": 6.76, "c": 13.413}, "sites": [["Tl", "2b", 0, 0, 0], ["Bi", "2c", "1/3", "2/3", 0.25], ["Zn", "2d", "2/3", "1/3", 0.25], ["Cl", "12i", 0.0282, 0.3863, 0.6405]], "relaxed_in": "r²SCAN+rVV10", "before_relaxation": {"source": "a calculated one from the Alexandria database", "space_group": "P-31c", "cell": {"a": 6.849, "c": 14.061}, "sites": [["Tl", "2b", 0, 0, 0], ["Bi", "2c", "1/3", "2/3", 0.25], ["Zn", "2d", "2/3", "1/3", 0.25], ["Cl", "12i", 0.0262, 0.384, 0.645]]}}, "values": {"formation_energy_eV_per_atom": -1.269, "energy_above_hull_meV_per_atom": 46, "cohesive_energy_eV_per_atom": 2.88, "band_gap_eV": 3.75, "gap_is_direct": true, "least_direct_gap_eV": 3.75, "density_g_per_cm3": 4.33, "volume_Å3_per_atom": 29.49, "magnetic_order": "none", "formation_energy_with_spin_orbit_eV_per_atom": -1.199, "band_gap_with_spin_orbit_eV": 2.8, "least_direct_gap_with_spin_orbit_eV": 2.8, "dimensions_of_bonding": 3, "is_polar": false, "nearest_neighbours_Å": {"Zn–Cl": 2.47, "Bi–Cl": 2.72, "Tl–Cl": 3.15}, "neighbours": {"Tl": "6 Cl at 3.15 Å [TlCl₆ octahedron]", "Bi": "6 Cl at 2.72 Å [BiCl₆ octahedron, angles 78 to 97°]", "Zn": "6 Cl at 2.47 Å [ZnCl₆ octahedron, angles 87 to 97°]", "Cl": "1 Zn at 2.47 Å, 1 Bi at 2.72 Å (Zn–Cl–Bi 97°) and 1 Tl at 3.15 Å"}, "shortest_distances_of_other_pairs_Å": {"Bi–Zn": 3.9}, "lowest_mixture_of_other_formulas": [{"formula": "Tl2BiCl5", "space_group": "Pnma", "share_of_atoms": 0.444, "formation_energy_eV_per_atom": -1.276, "structure_is_from": "Alexandria"}, {"formula": "ZnCl2", "space_group": "P4_2/nmc", "share_of_atoms": 0.333, "formation_energy_eV_per_atom": -1.424, "structure_is_from": "the Materials Project"}, {"formula": "BiCl3", "space_group": "Cmc2_1", "share_of_atoms": 0.222, "formation_energy_eV_per_atom": -1.23, "structure_is_from": "our own calculations"}], "energy_above_that_mixture_meV_per_atom": 46}, "notes_on_the_results": {"notes": ["Through its 6 Cl, Tl shares corners with 6 Bi and 6 Zn. Through its 6 Cl, Bi shares edges with 3 Zn, and corners with 6 Tl. Through its 6 Cl, Zn shares edges with 3 Bi, and corners with 6 Tl.", "The formation energy is relative to hcp Tl, rhombohedral Bi, hcp Zn and Cl₂ molecules.", "No moments survive from a start with parallel spins.", "The band gap is direct, at Γ."], "on_the_method": {"known_error": "On compounds with a large volume per atom in our tests, it missed measured formation enthalpies by 0.06 eV per atom and volumes by 1.7% on average. Its competing phases and elements may have used any of our builds. Put on one zero, their energies agreed within 0.13 meV per atom in nine of ten, but about one magnetic run in fifty ended in another state."}}, "run_times": {"relaxation_and_ground_state": ["The learned potential PET-MAD, first guess at the structure, which DFT may not use (18 atoms): 9 s on 4 vCPUs (AMD EPYC).", "r²SCAN+rVV10 single point, 2 runs (18 atoms): 11 s (12 k-points) and 47 s (32 k-points, spin-polarised) on 4 vCPUs (Intel Xeon).", "r²SCAN+rVV10 relaxation, 3 runs (18 atoms): from 10 s (75 k-points, 2 steps) to 17 s (32 k-points, 8 steps) on 16 vCPUs (Intel Xeon), summing to 41 s.", "r²SCAN+rVV10 single point with band energies (18 atoms, 32 k-points, bands at 28 k-points): 16 s on 16 vCPUs (Intel Xeon).", "r²SCAN+rVV10 single point with band energies (18 atoms, 32 k-points, bands at 3 k-points): 22 s on 4 vCPUs (Intel Xeon).", "r²SCAN+rVV10+SOC single point with band energies, 2 runs (18 atoms, 12 k-points): 16 s (bands at 9 k-points) and 26 s (with a search for the band edges over many further k-points) on 16 vCPUs (Intel Xeon).", "Together these used 32 vCPU-minutes."]}}